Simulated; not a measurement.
{"formula": "Ca3MnGa3Ge2", "space_group": "P-62m", "property": "relaxed structure and formation energy", "method": {"name": "r²SCAN", "program": "dft", "known_error": "On magnetic metals in our tests, it missed measured formation enthalpies by 0.08 eV per atom and volumes by 2% on average. Its competing phases and elements may have used any of our builds. Put on one zero, their energies agreed within 0.13 meV per atom in nine of ten, but about one magnetic run in fifty ended in another state."}, "notes": ["A learned potential took the relaxation's first steps, and DFT finished it. No distortion of lower symmetry was looked for, except any that an order of spins or orbitals brings, so the crystal may be unstable against one.", "The hull is built from a list of measured and predicted phases of these elements, in the same method. Most of those were relaxed by a learned potential and then loosely by DFT, which in a few left the potential's cell as it was.", "In our tests the cohesive energies of 22 transition metals missed by 0.4 eV per atom on average, and a compound carries its elements' errors in proportion.", "The states at the Fermi level are averaged over about 0.1 eV.", "Our list of phases has no other structure of this formula, so none was compared.", "r²SCAN can give a metal moments that are too large, or that the real one lacks, and can choose the wrong order."], "caution": "Some of these results are doubtful; see the notes after them.", "structure": {"cell": {"a": 7.046, "c": 4.343}, "sites": [["Ca", "3f", 0.4284, 0, 0], ["Mn", "1a", 0, 0, 0], ["Ga", "3g", 0.7609, 0, 0.5], ["Ge", "2d", "1/3", "2/3", 0.5]], "relaxed_in": "r²SCAN", "before_relaxation": {"source": "a calculated one from the Alexandria database", "space_group": "P-62m", "cell": {"a": 7.071, "c": 4.341}, "sites": [["Ca", "3f", 0.4265, 0, 0], ["Mn", "1a", 0, 0, 0], ["Ga", "3g", 0.7635, 0, 0.5], ["Ge", "2d", "1/3", "2/3", 0.5]]}}, "values": {"formation_energy_eV_per_atom": -0.512, "energy_above_hull_meV_per_atom": 106, "cohesive_energy_eV_per_atom": 3.37, "band_gap_eV": 0.0, "states_at_fermi_level_per_eV_per_atom": 0.32, "unenhanced_sommerfeld_coefficient_mJ_per_K2_per_mol_of_atoms": 0.75, "density_g_per_cm3": 4.71, "volume_Å3_per_atom": 20.75, "magnetic_order": "antiferromagnetic", "kind_of_order_is_decided_in_this_method": true, "net_moment_μB_per_formula_unit": 0.0, "dimensions_of_bonding": 3, "is_polar": false, "nearest_neighbours_Å": {"Ga–Ge": 2.74, "Mn–Ga": 2.75, "Ca–Ge": 3.02}, "neighbours": {"Ca": "4 Ge at 3.02 Å, 1 Mn at 3.02 Å, 6 Ga (2 at 3.19 and 4 at 3.40 Å) and 4 Ca at 3.63 Å", "Mn": "6 Ga at 2.75 Å and 3 Ca at 3.02 Å", "Ga": "2 Ge at 2.74 Å, 2 Mn at 2.75 Å, 2 Ga at 2.92 Å and 6 Ca (2 at 3.19 and 4 at 3.40 Å)", "Ge": "3 Ga at 2.74 Å and 6 Ca at 3.02 Å"}, "lowest_mixture_of_other_formulas": [{"formula": "Ca3Ga2Ge2", "space_group": "Immm", "share_of_atoms": 0.389, "formation_energy_eV_per_atom": -0.706, "structure_is_by_analogy": true}, {"formula": "CaGa2", "space_group": "P6_3/mmc", "share_of_atoms": 0.333, "formation_energy_eV_per_atom": -0.601, "structure_is_from": "the Materials Project"}, {"formula": "CaMn2Ge2", "space_group": "I4/mmm", "share_of_atoms": 0.278, "formation_energy_eV_per_atom": -0.516, "structure_is_from": "the Materials Project"}], "energy_above_that_mixture_meV_per_atom": 106}, "notes_on_the_results": {"notes": ["The formation energy is relative to fcc Ca, antiferromagnetic δ-Mn (lower in r²SCAN than its usual form), α-Ga and diamond Ge.", "A non-collinear magnetic order, of which none was calculated, is likely to be lower.", "In its magnetic order, a distortion shifts atoms by up to 0.01 Å, which is averaged out in the structure that is given."]}, "run_times": {"relaxation_and_ground_state": ["The learned potential PET-OMat, first guess at the structure, which DFT may not use (9 atoms): 9 s on 4 vCPUs (AMD EPYC).", "r²SCAN single point, 5 runs (9 atoms, spin-polarised): from 14 s (96 k-points) to 90 s (576 k-points) on 4 vCPUs, summing to 3.1 min.", "r²SCAN single point, 5 runs (18 atoms, spin-polarised): from 15 s (180 k-points, light settings) to 27 s (288 k-points) on 16 vCPUs (AMD EPYC), summing to 93 s.", "r²SCAN relaxation, 3 runs (spin-polarised): from 13 s (9 atoms, 243 k-points, 5 steps) to 48 s (18 atoms, 128 k-points, 4 steps) on 16 vCPUs, summing to 1.7 min.", "r²SCAN single point with band energies (18 atoms, 288 k-points, bands at 102 k-points, spin-polarised): 54 s on 16 vCPUs (AMD EPYC).", "Together these used 79 vCPU-minutes."]}}